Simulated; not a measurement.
{"formula": "CsScP2Se2S5", "space_group": "C2", "property": "refractive index and optical absorption", "method": {"name": "r²SCAN+rVV10 by independent particles, moved to HSE06's gap, without excitons, local fields, phonons or spin–orbit coupling", "program": "dft", "known_error": "In our tests on 54 crystals with direct gaps over 1.2 eV, it missed the refractive index measured below the gap by 3% on average, while Abbe numbers were about a quarter too high, and absorption near the edge was often only half the measured."}, "notes": ["Local fields, which are strong in a molecule or a molecular ion, would lower the index most along its bonds, and can halve the birefringence.", "The onsets share the error of HSE06's gap. In our tests on 150 semiconductors to which it gave 1 to 4 eV, HSE06 missed the measured gap by 0.3 eV on average, and was up to about 1 eV too narrow in ionic ones.", "The remaining notes are on the crystal's structure and ground state.", "The gap in r²SCAN+rVV10 is typically 20 to 30% too narrow, by our tests."], "structure": {"cell": {"a": 8.818, "b": 10.096, "c": 6.654, "beta": 97.16}, "sites": [["Cs", "2a", 0, 0, 0], ["Sc", "2b", 0, 0.6124, 0.5], ["P", "4c", 0.1932, 0.2518, 0.5869], ["Se", "4c", 0.1203, 0.4193, 0.7561], ["S", "2b", 0, 0.1243, 0.5], ["S", "4c", 0.1723, 0.6344, 0.2179], ["S", "4c", 0.2005, 0.7829, 0.6602]], "relaxed_in": "r²SCAN+rVV10", "starting_structure": "a calculated one from the Open Quantum Materials Database"}, "values": {"refractive_index_at_long_wavelengths": 2.26, "electronic_permittivity": 5.12, "refractive_index_at_589_nm": 2.39, "refractive_index_at_589_nm_by_polarisation": {"nearly perpendicular to the ab plane": 2.29, "along b": 2.43, "at 8° from a": 2.45}, "birefringence_at_long_wavelengths": 0.114, "birefringence_at_589_nm": 0.158, "abbe_number": null, "onset_of_direct_absorption_at_1_per_μm_eV": 2.98, "onset_above_band_gap_eV": 0.33, "onset_of_direct_absorption_at_10_per_μm_eV": 3.72, "direct_absorption_at_589_nm_per_μm": 0, "efficiency_of_an_ideal_solar_cell_0.5_μm_thick_by_direct_absorption_percent": 5.5}, "ground_state": {"method": "r²SCAN+rVV10", "program": "dft", "energy_above_hull_meV_per_atom": 6, "magnetic_order": "none"}, "notes_on_the_results": {"notes": ["Every transition is moved up by 0.69 eV, which makes the least direct gap 2.65 eV, as in HSE06. That is also its band gap.", "The transition across r²SCAN+rVV10's least direct gap, at Γ, is weak: its Kane energy 2|p|²/m is 0.09 eV, as a mean over polarisations. The first transition at that point whose mean Kane energy is 1 eV or more lies 0.72 eV higher.", "Direct absorption that is under 1 per μm, but can still matter in a thick piece, begins at the least direct gap of 2.65 eV.", "Some polarisation reaches 1 per μm at 2.84 eV, and at 3.28 eV all of them do, a spread of 0.44 eV. The first polarisation lies at 15° from a and the last at 21° from c, 89° apart.", "Up to 10 eV, the mean ε₂, smoothed by 0.1 eV, has peaks of 4.8 at 4.1 eV, 5.7 at 5.6 eV, 5.5 at 6.8 eV and 5.6 at 8.1 eV.", "The mean index rises by 0.1189 from 656 to 486 nm, for an Abbe number of 11.7, which doesn't count, since the crystal absorbs at or near those wavelengths.", "Sunlight (AM1.5G) offers 4.5 mA/cm² above the band gap of 2.65 eV, of which a film 500 nm thick on a mirror, with no reflection at its front, absorbs 2.6. With only the radiative loss of a perfect absorber with that gap, a film's efficiency would be 5.5%."]}, "run_times": {"this_property": ["HSE06 single point with band energies (11 atoms, 36 k-points, bands at 5 k-points): 27 s on 16 vCPUs (Intel Xeon).", "r²SCAN+rVV10 single point with independent-particle optics (11 atoms, 75 k-points, 105 bands, k·p interpolation between the k-points): 2.9 min on 4 vCPUs (Intel Xeon).", "r²SCAN+rVV10 single point with independent-particle optics (11 atoms, 75 k-points, 1 k-point for the optics, 26 empty bands): 2.0 min on 4 vCPUs (Intel Xeon).", "Together these used 27 vCPU-minutes."]}}